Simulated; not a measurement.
{"film": "amorphous In–Ga–Zn oxide (In:Ga:Zn = 3:1:2)", "defect": "an oxygen vacancy", "method": "Plane-wave PAW DFT in VASP 6.6.1, with the potentials In_d, Ga_d_GW, Zn, O and H, at 450 eV, in a periodic amorphous cell of about 72 metal atoms, made self-consistent at the one k-point (¼, ¼, ¼). Each run begins with a rough one in PBEsol, which in a charged cell gives a BRMIX warning, as it starts from neutral atoms. Every run is a single point at a structure that r²SCAN relaxed in our DFT code, in a cell that a learned potential had quenched. A defect's structure is a minimum from a search about one site. It needn't be the lowest there, nor its charge the stable one. The cell has one defect for about 100 O, and a uniform background cancels any charge. Its O are matched to the perfect film's by the least movement, which also names any vacant site, and a distance from the defect is from the nearest of that site and its H. The O K edge is the absorption of X-rays by one O's 1s electron, in the dipole approximation, as the mean of three polarisations. The cell is made self-consistent, without spin, with a whole 1s electron or half of one taken from that O and from the cell, in the meta-GGA r²SCAN or LAK. With that density held, the empty levels are found at four special k-points. A line's energy is its level, plus the cost in total energy of the whole hole in the same functional, plus one constant for each method, which puts crystalline ZnO's highest peak at 537.6 eV, the median of seven published spectra, which span 1.1 eV. Lines are Gaussians, 1 eV wide at half height, and there are no vibrations or excitations of a second electron. Everything is for 528 to 548 eV. The edge is where the cross-section first reaches 0.25 Mb, the mean energy is weighted by it, and a peak is a maximum that stands out by 3% of the highest. An initial-state shift is the depth of r²SCAN's 1s level with no hole, less the mean in the perfect cell. For that, the levels of the half of the atoms that lie furthest from the defect are aligned with the perfect cell's. The O is the hydroxyl's, or at a vacancy the one within 4 Å whose level the vacancy changes most, up or down. It's compared with the O at the same site of the perfect film. A film's spectrum would be the mean over all its O. The initial-state shifts aren't corrected for the charged defect's periodic images or background. In, Ga and Zn count as bonded to O within 2.65, 2.35 and 2.5 Å, and to H within 2.45, 2.2 and 2.25, and H to O within 1.3.", "film's_making": "The film is modelled by 7 cubic, periodic and stoichiometric cells of 168 atoms, with no surface and no hydrogen of their own. A learned potential cooled each from a melt, at 10 K/ps from 1,900 to 700 K, at no pressure. 1 more of this film's cells was dropped for beginning to crystallise. r²SCAN relaxed the cells to zero pressure, though a cube keeps a shear stress of about 1 GPa, and aged them: it put a vacancy (neutral, and +2) or a proton at each O, or a hydride beside each metal atom, relaxed, undid that and relaxed again, and kept any form that was over 0.04 eV lower with no O–O or metal–metal bond. A wider search can still find lower ones. A sputtered or ALD film isn't made so, and its structure may differ.", "known_errors": "At three sites in r²SCAN with a whole hole, a 3×3×3 mesh in place of the four k-points changed the cross-section by 1% on average, and moved the edge and peaks by at most 0.1 eV, though a faint peak can come or go. No larger cell was tried, and no second code has repeated a spectrum.", "lab_check": "Six measured peaks of crystalline β-Ga₂O₃, In₂O₃ and Mg(OH)₂ were compared with our nearest ones. On the scale that we had fixed beforehand, from the highest peaks of ZnO and MgO, r²SCAN's with a whole hole were 1.0 eV off on average, or 30% of the peaks' spacing, which misses our bar of 15%. That matched different peaks of MgO, so after seeing the spectra we set the scale here on ZnO alone. On it the miss is 0.5 eV (15%) with a whole hole in either functional, which is no fresh test. Half a hole does as well on the oxides, but gives no separate first peak in the hydroxide. The heights weren't checked, and we found no measured spectrum of a film like these or of a defect.", "series": "O K edges: oxygen vacancies in amorphous In–Ga–Zn oxide (In:Ga:Zn = 3:1:2)", "cell": {"name": "cell 1, site 120", "atoms_with_no_defect": "In36 Ga12 Zn24 O96", "side_Å": 12.97, "film's_density_g/cm³": 6.19}, "charge": "+2", "metals_about_the_vacant_site_in_the_perfect_film": "In2Zn2", "atoms_within_4_Å_of_the_defect_or_described_below,_by_their_numbers_in_this_cell,_xyz_in_Å": "the vacant site: 0.00 0.00 0.00; O 116: -1.75 0.47 0.91; Zn 51: -0.92 -1.58 1.13; In 34: 1.74 0.77 -1.40; O 107: -1.61 -1.67 -0.86; In 25: -0.57 2.17 1.14; Zn 64: -2.38 0.14 -0.88; O 158: 1.07 2.39 -0.21; O 144: 0.68 -0.68 -2.47; O 123: 0.67 -1.35 2.49; O 86: 0.46 1.36 2.69; O 103: 2.81 0.61 1.27; In 28: 0.02 -2.84 -1.41; Ga 40: 1.81 0.14 2.76; O 163: -1.88 1.48 -2.41; Zn 67: -0.72 0.31 -3.36; O 138: -0.22 -3.53 0.59; O 142: 3.49 -0.27 -1.16; O 140: -2.28 -1.69 2.54; O 91: -1.60 3.56 -0.02; Zn 48: 2.83 2.55 0.94", "O": "atom 107", "is": "the most changed O within 4 Å", "neighbours_(and_how_many_O_each_metal_has)": "Zn at 1.97 Å (4 O), Zn at 2.02 Å (4 O), In at 2.08 Å (5 O), Zn at 2.10 Å (5 O)", "from_the_defect_Å": 2.47, "in_the_perfect_film": "Zn at 1.89 Å (4 O), Zn at 1.92 Å (4 O), In at 2.04 Å (5 O)", "moved_from_there_Å": 0.63, "initial-state_shift_in_r²SCAN_eV": 0.54, "of_which_the_change_from_the_perfect_film_eV": 0.68, "absorption_in_the_perfect_film": {"cross-section_in_Mb_at_every_0.5_eV_from_528_eV": {"r²SCAN, whole hole": "0.00 0.00 0.00 0.00 0.01 0.06 0.15 0.32 0.55 0.68 0.73 0.75 0.74 0.74 0.74 0.69 0.65 0.64 0.68 0.70 0.64 0.59 0.59 0.57 0.50 0.42 0.39 0.38 0.36 0.39 0.43 0.44 0.47 0.48 0.45 0.46 0.48 0.46 0.46 0.48 0.47", "r²SCAN, half a hole": "0.00 0.00 0.00 0.01 0.04 0.11 0.22 0.39 0.56 0.67 0.72 0.75 0.77 0.82 0.85 0.79 0.76 0.80 0.86 0.83 0.73 0.70 0.69 0.67 0.61 0.56 0.50 0.42 0.42 0.46 0.48 0.51 0.56 0.55 0.56 0.55 0.51 0.50 0.54 0.55 0.53", "LAK, whole hole": "0.00 0.00 0.00 0.00 0.02 0.07 0.17 0.34 0.56 0.68 0.73 0.74 0.73 0.74 0.73 0.68 0.63 0.61 0.65 0.66 0.61 0.56 0.56 0.54 0.47 0.40 0.38 0.36 0.33 0.36 0.41 0.43 0.46 0.47 0.45 0.46 0.47 0.45 0.45 0.47 0.46"}, "peaks_in_eV_(and_Mb)": {"r²SCAN, whole hole": "534.7 (0.75), 537.3 (0.70), 544.3 (0.48), 545.9 (0.48)", "r²SCAN, half a hole": "534.9 (0.85), 537.1 (0.87), 544.0 (0.56)", "LAK, whole hole": "534.7 (0.74), 537.3 (0.67), 544.3 (0.48), 545.9 (0.48)"}, "edge_eV": {"r²SCAN, whole hole": 531.32, "r²SCAN, half a hole": 531.11, "LAK, whole hole": 531.27}, "mean_energy_eV": {"r²SCAN, whole hole": 538.81, "r²SCAN, half a hole": 538.9, "LAK, whole hole": 538.77}}, "absorption_with_the_defect": {"cross-section_in_Mb_at_every_0.5_eV_from_528_eV": {"r²SCAN, whole hole": "0.00 0.00 0.00 0.00 0.01 0.04 0.11 0.24 0.50 0.76 0.85 0.91 0.94 0.81 0.66 0.65 0.67 0.63 0.60 0.62 0.66 0.64 0.55 0.50 0.50 0.51 0.50 0.50 0.49 0.47 0.48 0.50 0.50 0.52 0.51 0.47 0.45 0.41 0.35 0.34 0.37", "r²SCAN, half a hole": "0.00 0.00 0.00 0.00 0.02 0.08 0.18 0.33 0.54 0.71 0.83 0.98 1.01 0.85 0.78 0.82 0.80 0.74 0.73 0.78 0.81 0.73 0.62 0.59 0.61 0.62 0.62 0.61 0.57 0.57 0.58 0.58 0.61 0.62 0.60 0.57 0.53 0.45 0.41 0.42 0.43", "LAK, whole hole": "0.00 0.00 0.00 0.00 0.01 0.05 0.13 0.28 0.56 0.78 0.83 0.87 0.87 0.75 0.64 0.65 0.65 0.61 0.59 0.60 0.63 0.60 0.51 0.47 0.48 0.49 0.48 0.48 0.47 0.45 0.46 0.48 0.50 0.52 0.50 0.46 0.45 0.40 0.34 0.34 0.36"}, "peaks_in_eV_(and_Mb)": {"r²SCAN, whole hole": "533.9 (0.94), 538.2 (0.66), 544.6 (0.52)", "r²SCAN, half a hole": "533.8 (1.02), 535.7 (0.83), 537.9 (0.81), 541.2 (0.62), 544.4 (0.62)", "LAK, whole hole": "533.8 (0.88), 538.1 (0.63), 544.6 (0.52)"}, "edge_eV": {"r²SCAN, whole hole": 531.52, "r²SCAN, half a hole": 531.27, "LAK, whole hole": 531.42}, "mean_energy_eV": {"r²SCAN, whole hole": 538.73, "r²SCAN, half a hole": 538.84, "LAK, whole hole": 538.68}}, "change_from_the_perfect_film_eV": {"edge": {"r²SCAN, whole hole": 0.2, "r²SCAN, half a hole": 0.16, "LAK, whole hole": 0.15}, "mean energy": {"r²SCAN, whole hole": -0.08, "r²SCAN, half a hole": -0.05, "LAK, whole hole": -0.09}}, "run_times": ["r²SCAN ground state, with core levels and field gradients, in VASP, 2 runs (167 to 168 atoms): 529 to 629 s each on 16 vCPUs (AMD EPYC).", "r²SCAN single point with a core hole, and its absorption at that density, in VASP, 2 runs (167 to 168 atoms): 2,490 to 2,570 s each on 16 vCPUs (AMD EPYC).", "r²SCAN single point with half a core hole, and its absorption at that density, in VASP, 2 runs (167 to 168 atoms): 1,668 to 2,506 s each on 16 vCPUs (AMD EPYC).", "LAK single point with a core hole, and its absorption at that density, in VASP, 2 runs (167 to 168 atoms): 2,525 to 3,110 s each on 16 vCPUs (Intel Xeon).", "LAK ground state, with core levels and field gradients, in VASP, 2 runs (167 to 168 atoms): 620 to 781 s each on 16 vCPUs (AMD EPYC)."]}